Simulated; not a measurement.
{"formula": "Cs2Rb3TlCl6", "space_group": "C2/m", "property": "electric field gradients and quadrupole couplings", "method": {"name": "r²SCAN+rVV10", "program": "dft", "known_error": "In our tests on 74 crystals, 83 quadrupole couplings of various elements lay typically 10% from the measured ones, and within 25% four times in five, though small ones can be far off."}, "notes": ["The gradients are for atoms at rest. Vzz is the tensor's principal value of largest size. A coupling is the size of eQVzz/h, for the isotope's tabulated quadrupole moment Q (Stone, IAEA, INDC(NDS)-0833, 2021). A site's number counts its element's sites in the structure's order.", "Spin–orbit coupling is left out, which can move the gradients at and beside Tl. In our tests it moved some heavy elements' by next to nothing, and Bi's in Bi₂Se₃ by over half.", "We haven't compared a gradient at Tl with measurement, so the known error doesn't cover it.", "The remaining notes are on the crystal's structure and ground state.", "Without spin–orbit coupling, the gap in r²SCAN+rVV10 of a halide of Tl or Pb is typically about 10% too narrow.", "With spin–orbit coupling a gap in r²SCAN+rVV10 is usually too narrow, so it needn't be nearer the real one than the gap without."], "caution": "Some of these results are doubtful; see the notes after them.", "values": {"sites": {"Cs": {"Vzz_1e21_V_per_m2": -1.71, "asymmetry": 0.98, "isotope": "133Cs", "quadrupole_coupling_size_MHz": 0.142, "highest_NQR_line_MHz": 0.027}, "Rb1": {"Vzz_1e21_V_per_m2": -2.11, "asymmetry": 0.24, "isotope": "87Rb", "quadrupole_coupling_size_MHz": 6.81, "highest_NQR_line_MHz": 3.43}, "Rb2": {"Vzz_1e21_V_per_m2": -1.08, "asymmetry": 0.61, "isotope": "87Rb", "quadrupole_coupling_size_MHz": 3.47, "highest_NQR_line_MHz": 1.84}, "Tl": {"Vzz_1e21_V_per_m2": -1.75, "asymmetry": 0.95}, "Cl1": {"Vzz_1e21_V_per_m2": -0.21, "asymmetry": 0.71, "Vzz_axis": "at 70° to its shortest bond (to Rb)", "isotope": "35Cl", "quadrupole_coupling_size_MHz": 0.405, "highest_NQR_line_MHz": 0.219}, "Cl2": {"Vzz_1e21_V_per_m2": 2.01, "asymmetry": 0.02, "Vzz_axis": "along its bonds to Rb and Tl", "isotope": "35Cl", "quadrupole_coupling_size_MHz": 3.97, "highest_NQR_line_MHz": 1.98}, "Cl3": {"Vzz_1e21_V_per_m2": -2.04, "asymmetry": 0.08, "Vzz_axis": "along its bonds to Cs and Rb", "isotope": "35Cl", "quadrupole_coupling_size_MHz": 4.03, "highest_NQR_line_MHz": 2.02}}}, "structure": {"cell": {"a": 20.499, "b": 4.682, "c": 9.428, "beta": 103.76}, "sites": [["Cs", "4i", 0.3349, 0, 0.1694], ["Rb", "2a", 0, 0, 0], ["Rb", "4i", 0.3327, 0, 0.6639], ["Tl", "2c", 0, 0, 0.5], ["Cl", "4i", 0.1628, 0, 0.094], ["Cl", "4i", 0.164, 0, 0.5703], ["Cl", "4i", 0.4954, 0, 0.7425]], "relaxed_in": "r²SCAN+rVV10", "starting_structure": "a calculated one from the Alexandria database"}, "ground_state": {"method": "r²SCAN+rVV10", "program": "dft", "energy_above_hull_meV_per_atom": 30, "magnetic_order": "none"}, "notes_on_the_results": {"notes": ["By Löwdin's projections, Cl1's p orbital along the axis of Vzz holds 1.88 electrons, and the two across it 1.88 each on average; Cl2's p orbital along the axis of Vzz holds 1.86 electrons, and the two across it 1.89 each on average; Cl3's p orbital along the axis of Vzz holds 1.89 electrons, and the two across it 1.87 each on average. These counts move charge from anions to cations, so they compare only between sites with like neighbours, and to about 0.03 electron. In our tests an imbalance of under 0.2 electron followed the gradient poorly.", "Where the asymmetry is near 1, Vzz's sign and axis say little."]}, "run_times": {"this_property": ["r²SCAN+rVV10 single point with electric field gradients (12 atoms, 96 k-points): 13 s on 16 vCPUs (Intel Xeon).", "r²SCAN+rVV10 single point (12 atoms, 96 k-points): 21 s on 16 vCPUs (Intel Xeon).", "Together these used 9.1 vCPU-minutes."]}}